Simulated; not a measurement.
{"guest": "Zr", "face": "CoSi(100)", "about": "Zr in place of Si, from the face inwards. That bears on whether it gathers at the face of a growing film of CoSi, or is buried in it. The face was cut from the crystal with a = 4.42 Å, with Co and Si outermost. In r²SCAN+rVV10 a thinner clean slab has a lower magnetic state, which isn't used.", "method": "Plane-wave PAW DFT in VASP 6.6.1, with its usual datasets at 450 eV. rev-vdW-DF2 made the structures, from the proposals of the learned potential PET-MAD. RPBE, BEEF-vdW and r²SCAN+rVV10 are single points on those, with all lengths scaled to each one's own lattice. The face is an ideal one, in a small cell with no other defect, and energies are electronic unless they say otherwise. The slab is Co40Si40, 9.7 Å thick with its lowest 24 atoms held, in a cell of 0.78 nm² by 23.3 Å. Its k-mesh is 3×3 for structures and 4×4 shifted for energies, which are extrapolated from a Gaussian smearing of 0.2 eV, and have a dipole correction. The slab's runs have no spin, and each state was tested for a magnet from one start in rev-vdW-DF2. Against rev-vdW-DF2's, lengths are +0.9% in RPBE, +0.3% in BEEF-vdW, -0.9% in r²SCAN+rVV10. The guest is counted from solid Zr, and the atom that it replaces from solid Si, which needn't be in equilibrium with this compound.", "search": "One Si atom was replaced in each of 4 of its planes. At each site, PET-MAD relaxed 32 starts up to 1.5 Å off the site, and DFT the lowest one or two that stayed within 2.4 Å of it and left the other atoms on theirs. Any structure in which whole planes of the film had slid was set aside, even if lower, since these values are for the unfaulted film. The guest may be lower between the atoms, on top of the face, or where a neighbour has filled the site, none of which is sought here, and nor is any barrier.", "known_errors": ["Our check against measurements, mostly quoted ones, had only lone atoms in pure metals, with no halogen and only two on a lattice site. It added the interstitials' zero-point energies. For the deepest H's energy against the enthalpy of solution in the bulk, in 14 cases (H), rev-vdW-DF2 was off by a mean 0.11 eV (24% of their mean size), and by 21% in the changes between them, which met our mark. The first figure is 42% in RPBE, 52% in BEEF-vdW and 23% in r²SCAN+rVV10. For the face's state against the deepest, beside the enthalpy of segregation, in 15 cases (C, S, Si and H), rev-vdW-DF2 was off by a mean 0.29 eV (23% of their mean size), and by 56% in the changes between them, which missed our mark. The first figure is 25% in RPBE, 25% in BEEF-vdW and 30% in r²SCAN+rVV10. Those on a lattice site were off by 0.70 eV (50%) and 0.75 eV (79%), against measurements that we had marked beforehand as weak.", "In random samples, the differences between a case's states and tops moved by a mean 0.01 eV (1% of their mean size) and at most 0.10 eV, in 174 cases, with two more k-points each way in rev-vdW-DF2. Lone atoms' formation energies then moved by a mean 0.01 eV (1% of their mean size) and at most 0.14 eV, in 171 cases. The Bader charges' grid wasn't tested.", "Our DFT code, a second code with its own datasets, differed on the energies between states and tops by a mean 0.02 eV (1% of their mean size) and at most 0.14 eV, in 122 cases, and in r²SCAN+rVV10 by a mean 0.02 eV (1% of their mean size) and at most 0.15 eV, in 122 cases. It didn't repeat the formation energies.", "On lattice sites, a larger slab moved those differences in rev-vdW-DF2 by a mean 0.11 eV (13% of their mean size) and at most 0.53 eV, in 18 cases, and the formation energies by a mean 0.09 eV (5% of their mean size) and at most 0.59 eV, in 20 cases.", "Between the atoms, a larger slab moved those differences in rev-vdW-DF2 by a mean 0.08 eV (4% of their mean size) and at most 0.37 eV, in 9 cases, and the formation energies by a mean 0.05 eV (4% of their mean size) and at most 0.20 eV, in 9 cases.", "With three times the starts, on the same potential, 1 of 119 states and 1 of 15 tops were new or over 0.05 eV lower."], "sites": [{"site_under_the_outermost_atoms_Å": 0.0, "the_guest_lies": "in the site", "formation_energy_eV": {"rev-vdW-DF2": 0.0, "RPBE": 0.08, "BEEF-vdW": 0.06, "r²SCAN+rVV10": 0.04, "range": "0.08 eV, of values near zero", "signs": "too near zero to tell"}, "energy_over_that_at_4.4_Å_eV": {"rev-vdW-DF2": -1.32, "RPBE": -1.3, "BEEF-vdW": -1.34, "r²SCAN+rVV10": -1.64, "range": "0.34 eV, 24% of their mean size", "signs": "agree"}, "in_rev-vdW-DF2": {"move_off_the_site_Å": 0.47, "height_over_the_clean_face's_outermost_atoms_Å": 0.46, "nearest_neighbours_Å": {"Co": [2.52, 2.53, 2.56, 2.59, 2.73], "Si": [2.79, 2.84, 2.99]}, "bader_charge_e": 1.25, "largest_move_of_a_film_atom_Å": 0.1, "it_and_its_neighbours_Å": "Zr 0.00 0.00 0.46; Co -0.94 -2.27 -0.10; Co -0.93 2.29 -0.08; Co 2.19 0.01 -0.87; Co -2.25 -0.02 -0.84; Co 0.01 -0.93 -2.11; Si 1.32 2.20 -0.64; Si 1.30 -2.27 -0.64; Si -0.84 1.29 -2.11"}}, {"site_under_the_outermost_atoms_Å": 0.6, "the_guest_lies": "in the site", "formation_energy_eV": {"rev-vdW-DF2": 0.25, "RPBE": 0.34, "BEEF-vdW": 0.32, "r²SCAN+rVV10": 0.37, "range": "0.12 eV, 37% of their mean size", "signs": "agree"}, "energy_over_that_at_4.4_Å_eV": {"rev-vdW-DF2": -1.07, "RPBE": -1.04, "BEEF-vdW": -1.08, "r²SCAN+rVV10": -1.31, "range": "0.27 eV, 24% of their mean size", "signs": "agree"}, "in_rev-vdW-DF2": {"move_off_the_site_Å": 0.36, "height_over_the_clean_face's_outermost_atoms_Å": -0.29, "nearest_neighbours_Å": {"Co": [2.38, 2.39, 2.51, 2.54, 2.69, 2.88], "Si": [2.76, 2.77]}, "bader_charge_e": 1.34, "largest_move_of_a_film_atom_Å": 0.23, "it_and_its_neighbours_Å": "Zr 0.00 0.00 -0.29; Co 2.36 0.08 0.00; Co -2.37 0.02 0.03; Co 0.81 -2.30 -0.88; Co 0.80 2.34 -0.85; Co -1.41 1.35 -2.14; Si -1.53 -2.27 0.08; Si -1.53 2.28 0.07; Co -0.09 -0.90 -3.02"}}, {"site_under_the_outermost_atoms_Å": 3.0, "the_guest_lies": "in the site", "formation_energy_eV": {"rev-vdW-DF2": 1.16, "RPBE": 1.21, "BEEF-vdW": 1.25, "r²SCAN+rVV10": 1.47, "range": "0.31 eV, 24% of their mean size", "signs": "agree"}, "energy_over_that_at_4.4_Å_eV": {"rev-vdW-DF2": -0.17, "RPBE": -0.16, "BEEF-vdW": -0.15, "r²SCAN+rVV10": -0.21, "range": "0.06 eV, 35% of their mean size", "signs": "agree"}, "in_rev-vdW-DF2": {"move_off_the_site_Å": 0.17, "height_over_the_clean_face's_outermost_atoms_Å": -2.82, "nearest_neighbours_Å": {"Co": [2.46, 2.49, 2.51, 2.51, 2.51, 2.56, 2.63], "Si": [2.71, 2.75, 2.83, 2.84, 2.85, 2.86]}, "bader_charge_e": 1.36, "largest_move_of_a_film_atom_Å": 0.38, "it_and_its_neighbours_Å": "Zr 0.00 0.00 -2.82; Co -2.32 0.06 -2.01; Co 2.40 0.02 -2.15; Co -0.14 1.06 -0.55; Co -0.93 -2.32 -3.03; Co -0.96 2.31 -2.95; Co 1.43 -1.39 -4.42; Co 0.04 0.91 -5.28; Si 1.44 -2.22 -2.20; Si 1.35 2.28 -2.08; Si -2.21 0.89 -4.34; Si 2.22 0.84 -4.39; Si -0.80 -1.37 -5.19; Si -0.96 -1.25 -0.43"}}, {"site_under_the_outermost_atoms_Å": 4.4, "the_guest_lies": "in the site", "formation_energy_eV": {"rev-vdW-DF2": 1.32, "RPBE": 1.38, "BEEF-vdW": 1.4, "r²SCAN+rVV10": 1.68, "range": "0.36 eV, 25% of their mean size", "signs": "agree"}, "in_rev-vdW-DF2": {"move_off_the_site_Å": 0.11, "height_over_the_clean_face's_outermost_atoms_Å": -4.3, "nearest_neighbours_Å": {"Co": [2.49, 2.5, 2.5, 2.5, 2.5, 2.51, 2.52], "Si": [2.75, 2.77, 2.77, 2.78, 2.78, 2.81]}, "bader_charge_e": 1.34, "largest_move_of_a_film_atom_Å": 0.3, "it_and_its_neighbours_Å": "Zr 0.00 0.00 -4.30; Co 0.05 -0.86 -1.96; Co 1.42 1.45 -2.84; Co -0.92 2.32 -4.31; Co -0.98 -2.30 -4.34; Co 2.31 0.02 -5.25; Co -2.31 -0.01 -5.28; Co 0.00 -0.97 -6.63; Si 1.40 2.21 -5.15; Si -2.24 -0.88 -2.93; Si 2.22 -0.82 -2.86; Si -0.82 1.43 -2.07; Si 1.34 -2.26 -5.21; Si -0.89 1.34 -6.60"}}], "doubts": ["Some of these results are doubtful; see the notes after them."], "notes_on_the_results": {"doubts": ["The clean slab may be a magnet, as its test with spin gave no usable energy."]}, "run_times": ["rev-vdW-DF2 single points on a crystal at several volumes in VASP, 3 runs (2 to 8 atoms): 289 to 525 s each on 16 vCPUs (AMD EPYC, Intel Xeon).", "RPBE single points on a crystal at several volumes in VASP, 3 runs (2 to 8 atoms): 23 to 93 s each on 16 vCPUs (AMD EPYC, Intel Xeon).", "BEEF-vdW single points on a crystal at several volumes in VASP, 3 runs (2 to 8 atoms): 356 to 598 s each on 16 vCPUs (AMD EPYC, Intel Xeon).", "r²SCAN+rVV10 single points on a crystal at several volumes in VASP, 3 runs (2 to 8 atoms): 272 to 367 s each on 16 vCPUs (AMD EPYC).", "a search with the learned potential PET-MAD, 5 runs (80 atoms): 70 to 114 s each on 16 vCPUs (AMD EPYC).", "rev-vdW-DF2 relaxation of a slab in VASP, with the learned potential PET-MAD choosing the steps, 6 runs (80 atoms): 978 to 1,796 s each on 16 vCPUs (AMD EPYC).", "rev-vdW-DF2 single point on a slab in VASP, with Bader's charges by critic2, 5 runs (80 atoms): 564 to 1,109 s each on 16 vCPUs (AMD EPYC, Intel Xeon).", "RPBE, BEEF-vdW and r²SCAN+rVV10 single points on a slab in VASP, 5 runs (80 atoms): 2,099 to 5,076 s each on 16 vCPUs (AMD EPYC, Intel Xeon).", "rev-vdW-DF2 test for spin in VASP, 5 runs (80 atoms): 3,142 to 11,068 s each on 16 vCPUs (AMD EPYC)."]}